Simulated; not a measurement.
{"formula": "InVO4", "space_group": "Cmcm", "property": "the elastic constants, and the bulk, shear and Young's moduli", "method": {"name": "small strains, starting from the crystal as relaxed in r²SCAN", "program": "VASP 6.6.1", "run_in": "r²SCAN", "as_run": ["VASP strained the relaxed crystal, in r²SCAN."], "by_quantity": ["bulk modulus: r²SCAN, Hill's mean"], "in_general": "The cell is strained slightly along each independent direction, its atoms are relaxed, and the elastic constants are read from the stresses, in the ground state's own method and magnetic order. The moduli are Hill's means for a dense polycrystal at 0 K. They say how a perfect crystal gives at first, and nothing of when it yields or breaks. Our DFT code, VASP or ABINIT gives the forces and stresses, and our own scripts fit the constants to them. Outside our DFT code they also relax the atoms, and they correct VASP's stress for its cutoff."}, "notes": ["VASP strained the relaxed crystal, in r²SCAN."], "structure": {"cell": {"a": 5.743, "b": 8.528, "c": 6.644}, "sites": [["In", "4a", 0, 0, 0], ["V", "4c", 0, 0.3596, 0.25], ["O", "8f", 0, 0.2478, 0.0456], ["O", "8g", 0.2432, 0.975, 0.25]], "relaxed_in": "r²SCAN", "starting_structure": "a measured one from the Crystallography Open Database"}, "values": {"bulk_modulus_in_GPa": 88, "shear_modulus_in_GPa": 45, "Young's_modulus_in_GPa": 115}, "notes_on_the_results": {"notes": ["Elastic constants in GPa (atoms relaxed under strains of about 1%, x along a and y in the plane of a and b): C₁₁ = 215, C₁₂ = 68.5, C₁₃ = 78.7, C₂₂ = 102, C₂₃ = 43.0, C₃₃ = 155, C₄₄ = 48.7, C₅₅ = 52.1, C₆₆ = 36.5.", "A polycrystal, by Hill's mean: bulk modulus 87.7 GPa, shear modulus 45.0 GPa, Young's modulus 115 GPa, Poisson's ratio 0.28."]}, "run_times": {"this_calculation": ["The learned potential PET-OMat, finite-difference Hessian to precondition DFT's relaxation, 7 runs (12 atoms): 5 to 12 s each on 4 vCPUs, summing to 73 s.", "VASP, r²SCAN relaxation in a fixed cell for the elastic constants, 7 runs (12 atoms, 128 k-points): from 3.1 min (2 steps) to 11 min (6 steps) on 16 vCPUs, summing to 61 min.", "Together these used 16 vCPU-hours."]}}